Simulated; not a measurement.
{"formula": "LaErS3", "space_group": "Pnma", "property": "relaxed structure and formation energy", "method": {"name": "r²SCAN", "program": "our DFT code", "known_error": "On compounds of trivalent lanthanides with 4f in the core in our tests, it missed measured volumes by 1.5% and five formation enthalpies by 0.1 eV per atom on average. Its competing phases and elements may have used any of our builds. Put on one zero, their energies agreed within 0.13 meV per atom in nine of ten, but about one magnetic run in fifty ended in another state."}, "notes": ["A learned potential took the relaxation's first steps, and DFT finished it. No distortion of lower symmetry was looked for, except any that an order of spins or orbitals brings, so the crystal may be unstable against one.", "The hull is built from a list of measured and predicted phases of these elements, in the same method. Most of those were relaxed by a learned potential and then loosely by DFT, which in a few left the potential's cell as it was.", "A label such as La1 counts that element's sites, in the structure's order.", "The formation energy is relative to double hcp La, hcp Er (taken without spin, though weak 5d moments would lower that metal by about 20 meV per atom in r²SCAN with 4f frozen) and orthorhombic S₈.", "Er is calculated as trivalent, with its 4f electrons held in the core, so their moment and levels are left out. Its PAW file is pslibrary's, regenerated with an added f projector that was set by agreement with VASP.", "Holding 4f in the core leaves false steps in formation energy from one lanthanide to the next. The energy above the hull mostly cancels these steps. A frozen 4f shell overstates the lanthanides' contraction. In our r²SCAN tests against measured cells, insulators' volumes were typically 2% too large with Pr or Nd and 1 to 2% too small with Dy to Tm, against 0.5% too large with Y, La or Lu.", "The gap in r²SCAN is typically 20 to 30% too narrow, by our tests."], "caution": "Some of these results are doubtful; see the notes after them.", "structure": {"cell": {"a": 16.49, "b": 4.003, "c": 21.485}, "sites": [["La", "4c", 0.158, 0.25, 0.2461], ["La", "4c", 0.1937, 0.25, 0.9205], ["La", "4c", 0.3292, 0.25, 0.087], ["Er", "4c", 0.0654, 0.25, 0.4207], ["Er", "4c", 0.0953, 0.25, 0.7495], ["Er", "4c", 0.4431, 0.25, 0.569], ["S", "4c", 0.0428, 0.25, 0.5523], ["S", "4c", 0.1585, 0.25, 0.0622], ["S", "4c", 0.2086, 0.25, 0.4821], ["S", "4c", 0.2308, 0.25, 0.6785], ["S", "4c", 0.3237, 0.25, 0.315], ["S", "4c", 0.3546, 0.25, 0.8516], ["S", "4c", 0.4411, 0.25, 0.4422], ["S", "4c", 0.4494, 0.25, 0.6928], ["S", "4c", 0.4635, 0.25, 0.1822]], "relaxed_in": "r²SCAN", "before_relaxation": {"source": "a measured one from the Crystallography Open Database", "space_group": "Pnma", "cell": {"a": 16.51, "b": 3.996, "c": 21.26}, "sites": [["La", "4c", 0.161, 0.25, 0.2448], ["La", "4c", 0.1938, 0.25, 0.9203], ["La", "4c", 0.3297, 0.25, 0.0866], ["Er", "4c", 0.0666, 0.25, 0.4208], ["Er", "4c", 0.0946, 0.25, 0.7506], ["Er", "4c", 0.4434, 0.25, 0.5694], ["S", "4c", 0.0436, 0.25, 0.553], ["S", "4c", 0.1586, 0.25, 0.0649], ["S", "4c", 0.2098, 0.25, 0.4836], ["S", "4c", 0.2285, 0.25, 0.6778], ["S", "4c", 0.3203, 0.25, 0.3164], ["S", "4c", 0.3542, 0.25, 0.8516], ["S", "4c", 0.4391, 0.25, 0.4415], ["S", "4c", 0.4469, 0.25, 0.6943], ["S", "4c", 0.4631, 0.25, 0.1826]]}}, "values": {"formation_energy_eV_per_atom": -2.483, "energy_above_hull_meV_per_atom": 0, "band_gap_eV": 1.18, "gap_is_direct": true, "least_direct_gap_eV": 1.18, "density_g_per_cm3": 5.65, "volume_Å3_per_atom": 23.64, "magnetic_order_without_4f_moments": "none", "dimensions_of_bonding": 3, "is_polar": false, "nearest_neighbours_Å": {"Er–S": 2.61, "La–S": 2.87}, "neighbours": {"La1": "8 S (7 at 2.91 to 3.11 and 1 at 3.56 Å) [1 more S at 3.95 Å]", "La2 and La3": "8 S at 2.87 to 3.10 Å", "Er1": "7 S at 2.70 to 2.85 Å", "Er2 and Er3": "6 S at 2.61 to 2.79 Å [ErS₆ octahedron, angles 83 to 101°]", "S1 and S7": "3 Er at 2.73 to 2.85 Å and 2 La at 3.00 to 3.03 Å", "S2 and S8": "2 Er at 2.61 to 2.71 Å and 2 La at 2.87 to 3.10 Å", "S3 and S4": "1 Er at 2.70 to 2.71 Å and 4 La at 2.89 to 3.08 Å", "S5 and S6": "2 Er at 2.79 to 2.82 Å and 3 La at 3.03 to 3.11 Å", "S9": "3 Er (2 at 2.65 and 1 at 2.78 Å) and 2 La at 3.01 and 3.56 Å"}, "shortest_distances_of_other_pairs_Å": {"La–Er": 3.9}, "lowest_mixture_of_other_formulas": [{"formula": "LaEr3S6", "space_group": "P2_1/m", "share_of_atoms": 0.667, "formation_energy_eV_per_atom": -2.455, "structure_is_from": "the Materials Project"}, {"formula": "La2S3", "space_group": "Pnma", "share_of_atoms": 0.333, "formation_energy_eV_per_atom": -2.517, "structure_is_from": "the Materials Project"}], "energy_above_that_mixture_meV_per_atom": -7}, "measured": ["Measured at 193 K: a = 16.510 Å, b = 3.996 Å and c = 21.260 Å (Jin et al., Chemistry of Materials, 2007; COD 4001293). The relaxed volume is 1.1% larger. In the measured cell, the relaxed fractional coordinates put every atom within 0.07 Å of its measured place.", "Measured: band gap 1.6 eV (diffuse reflectance).", "Measured: volume 23.38 Å³/atom (193 K, diffraction)."], "notes_on_the_results": {"notes": ["Through its 8 S, La1 shares faces with 2 La and 1 Er, edges with 3 La and 4 Er, and corners with 3 La and 4 Er. Through its 8 S, La2 shares faces with 3 La, edges with 2 La and 6 Er, and corners with 2 La and 4 Er. Through its 8 S, La3 shares faces with 3 La and 1 Er, edges with 1 La and 4 Er, and corners with 5 La and 4 Er. Through its 7 S, Er1 shares faces with 2 La, edges with 4 La and 4 Er, and corners with 4 La and 2 Er. Through its 6 S, Er2 shares edges with 7 La and 2 Er, and corners with 2 La and 3 Er (Er–S–Er 120 to 131°). Through its 6 S, Er3 shares edges with 3 La and 4 Er, and corners with 6 La and 1 Er (Er–S–Er 120°).", "Another structure of this formula, one from the Materials Project in space group P2_1/m, lies 5 meV per atom above the crystal, which counts as a tie, and has nearly the same volume.", "The relaxed crystal is itself among the listed phases, one from the Materials Project, and the Materials Project or the COD lists a sample in its space group.", "No moments survive from a start with parallel spins.", "The band gap is direct, at Γ."]}, "run_times": {"relaxation_and_ground_state": ["The learned potential PET-OMat, first guess at the structure, which DFT may not use (60 atoms): 15 s on 4 vCPUs (AMD EPYC).", "Our DFT code, r²SCAN single point, 2 runs (60 atoms): 30 s (8 k-points, spin-polarised) and 71 s (32 k-points) on 16 vCPUs (Intel Xeon).", "Our DFT code, r²SCAN relaxation (60 atoms, 8 k-points, 6 steps): 33 s on 16 vCPUs (Intel Xeon).", "Our DFT code, r²SCAN single point with band energies, 3 runs (60 atoms, 8 k-points): from 39 s (bands at 7 k-points) to 49 s (bands at 8 k-points) on 16 vCPUs (Intel Xeon), summing to 2.2 min.", "Together these used 72 vCPU-minutes."]}}